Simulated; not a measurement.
{"molecule": "MoF5(SMe)", "what": "How pentafluoro(methanethiolato)molybdenum ionises, takes up an electron and breaks into ions, in the gas", "formula": "CH3F5MoS", "ligands": {"SMe": "methanethiolato"}, "about": "Each species is calculated as one molecule in vacuum, in its lowest form found. Molecules are chosen to fill series, and some have never been made.", "series": ["The ions of MoF5X, in the gas", "Ions by the loss of F from MoF5X, in the gas", "Ions by the loss of X from MoF5X, in the gas"], "method": {"program": "PySCF 2.15.1, with density fitting. Our own code converges most of its orbitals, by direct minimisation, moves the atoms, and does some of its sums in a faster order.", "structures": "Relaxed in ωB97X-D3(BJ) and def2-TZVP (def2-SVP on C and H past 12 atoms), with core potentials beyond Kr, and with diffuse s and p functions for an anion. Differences of its forces gave the harmonic vibrations. Hirshfeld's charges and spins rest on spherical, spin-restricted Hartree–Fock atoms in their ground configurations, with fractional fillings.", "search": "A neutral's shapes, conformers and spins were searched with the learned potential OrbMol-v2, and then with DFT. Each ion was relaxed in its likely spins, first in def2-SVP, from the neutral's structure, from forms that the potential proposed and, with up to 8 atoms, from stretched and bent ones. SMe⁺ also started with a hydrogen moved on to the radical's N, O or S. An ion is given in the lowest form that any start reached, even if its bonds changed. Other isomers weren't searched for, and may lie lower. For MoF5(SMe)⁺, a low form with other bonds that the search had passed over was then tried in ωB97M-V. Whatever its spin, such a further form is given only if, with the shared terms, it's over 0.05 eV below the first in ωB97M-V, and below it in another functional too.", "energies": "Differences of single points on those structures, with all electrons and scalar relativity (X2C), in x2c-TZVPPall with diffuse s, p and d functions (on H, x2c-TZVPall with a diffuse s). Each electronic state is the lowest found in ωB97X-D3(BJ), and the other methods start from it. Open shells are unrestricted, and so is a singlet where that was found to lower it. The main method is ωB97M-V, whose VV10 term is added after convergence, and B2GP-PLYP is a double hybrid. Each species has the spin that is lowest in ωB97M-V, unless all three other functionals put another lower. PBE0, and r²SCAN more so, tend to spread a hole or an extra electron too widely, which makes such ions too stable. An anion counts only if it holds its electron, in ωB97M-V and at its own structure, since the energy of one that doesn't depends on the basis.", "shared_terms": "Every method's value includes the same spin–orbit shift, from two-component X2C with Boettger's screening, in a split-valence basis, with 30% exact and 70% non-collinear Slater exchange, whose spin part is scaled where a transition metal's spin would otherwise change. In tests that scaling itself lowered a state by up to 0.14 eV (2% of an ionisation energy), and which states had it isn't recorded. The shift can also miss much of a degenerate level's lowering, which matters most in small radicals of heavy metals. Adiabatic values and thresholds are for 0 K, with the same unscaled zero-point energies. Vertical ones have none. An affinity is positive where the anion lies below the neutral.", "neutrals_whose_search_was_refined_in_PBE0-D3(BJ)_in_dft": ["MoF5(SMe)", "MoF5", "SMe"]}, "checks_against_measurements": ["On 24 measured vertical ionisation energies of transition metals' compounds (d⁰ and d¹⁰ halides and oxides, metallocenes and two carbonyls), ωB97M-V is off by a mean of 0.22 eV (2.3%), which passes the limit of 5% that was set beforehand, as do its trends. It had no case like this one, so this counts as unchecked.", "On 23 measured adiabatic ionisation energies of transition metals' compounds (small oxides, carbonyls, Cp compounds and three monofluorides), ωB97M-V is off by a mean of 0.22 eV (2.9%), which passes the limit of 5% that was set beforehand, as do its trends. It had no case like this one, so this counts as unchecked.", "On 36 measured adiabatic electron affinities of transition metals' compounds (mostly oxides and carbonyls, with only two halides), ωB97M-V is off by a mean of 0.20 eV (9.8%), which passes the limit of 12% that was set beforehand, as do its trends. It had no case like this one, so this counts as unchecked.", "On 14 measured vertical detachment energies (two thirds of them of metal halides' closed-shell anions), ωB97M-V is off by a mean of 0.13 eV (2.7%), but that is too few to judge. It gave no value for 1 more. Its mean signed error is -2.0%, and its largest is 0.22 eV. Its differences between related molecules are 17% off, and 5 of the 5 that are clearly not zero have the right sign. The other methods' mean errors are PBE0-D3(BJ) 11.1% on 14, r²SCAN-D4 15.0% on 14, B2GP-PLYP-D3(BJ) 5.4% on 14, CCSD(T) 1.2% on 14.", "On 16 measured thresholds of dissociative ionisation (of halomethanes, three hydrides and three carbonyls), ωB97M-V is off by a mean of 0.25 eV (2.1%), which passes the limit of 3% that was set beforehand, as do its trends. It had no case like this one, so this counts as unchecked.", "Vertical affinities and the other thresholds have no check of their own."], "check_of_the_search": "120 of these molecules, of up to 25 atoms, were drawn at random and calculated again from other starts, with twice the search. Of 63 main-group ones, 59 kept their ionisation energies and adiabatic affinity within 0.05 eV (about 0.5% of an ionisation energy), and in 1 a value changed by over 0.2 eV or only one search found the ion. Of 57 with a transition metal, 54 kept their ionisation energies and adiabatic affinity within 0.05 eV (about 0.5% of an ionisation energy), and in none a value changed by over 0.2 eV or only one search found the ion.", "check_in_a_second_code": "Psi4 1.11 repeated ωB97M-V's single points for 56 small molecules drawn at random, from its own first guess and with no search for the electronic state. Of 99 adiabatic ionisation energies and affinities, 88 agree within 0.02 eV (about 0.2% of an ionisation energy, or 1% of an affinity), and 9 differ by over 0.1 eV. In 8 of those Psi4's total energies are the higher, as they would be if it stopped in a higher state. The median difference is 0.3 meV. ", "doubts": ["Some of these results are doubtful; see the notes after them."], "ionisation": {"vertical_ionisation_energy": {"eV": {"ωB97M-V": 10.48, "PBE0-D3(BJ)": 10.46, "r²SCAN-D4": 10.33, "B2GP-PLYP-D3(BJ)": 10.6}, "agreement": "They agree on its sign, and span 0.27 eV (3% of ωB97M-V's).", "of_which_eV": {"spin–orbit": 0.0}}, "adiabatic_ionisation_energy": {"eV": {"ωB97M-V": 9.51, "PBE0-D3(BJ)": 9.52, "r²SCAN-D4": 9.5, "B2GP-PLYP-D3(BJ)": 9.68}, "agreement": "They agree on its sign, and span 0.18 eV (2% of ωB97M-V's).", "of_which_eV": {"zero-point": -0.02, "spin–orbit": 0.0}}, "the_ion's_relaxation_from_the_neutral's_structure_in_ωB97M-V_eV": -0.95, "the_orbital_that_is_emptied_in_ωB97M-V": {"percent_on": {"S 3p": 67, "Mo 4d": 13, "F 2p": 11, "H 1s": 5}, "rms_radius_Å": 1.7, "without_that_electron_it_is_a": "doublet"}}, "attachment": {"vertical_electron_affinity": {"eV": {"ωB97M-V": 3.3, "PBE0-D3(BJ)": 3.06, "r²SCAN-D4": 2.61, "B2GP-PLYP-D3(BJ)": 2.85}, "agreement": "They agree on its sign, and span 0.69 eV (21% of ωB97M-V's).", "of_which_eV": {"spin–orbit": 0.03}}, "adiabatic_electron_affinity": {"eV": {"ωB97M-V": 4.09, "PBE0-D3(BJ)": 3.82, "r²SCAN-D4": 3.49, "B2GP-PLYP-D3(BJ)": 3.67}, "agreement": "They agree on its sign, and span 0.60 eV (15% of ωB97M-V's).", "of_which_eV": {"zero-point": 0.06, "spin–orbit": 0.01}}, "anion's_vertical_detachment_energy": {"eV": {"ωB97M-V": 4.44, "PBE0-D3(BJ)": 4.16, "r²SCAN-D4": 3.68, "B2GP-PLYP-D3(BJ)": 4.65}, "agreement": "They agree on its sign, and span 0.97 eV (22% of ωB97M-V's).", "of_which_eV": {"spin–orbit": 0.0}}, "the_ion's_relaxation_from_the_neutral's_structure_in_ωB97M-V_eV": -0.75, "the_extra_electron's_orbital_in_the_relaxed_anion_in_ωB97M-V": {"percent_on": {"Mo 4d": 66, "F 2p": 25, "beyond the free atoms' filled and partly filled shells": 6}, "rms_radius_Å": 1.4, "note": "One of the two states is a broken-symmetry singlet, which can make this orbital too local.", "without_that_electron_it_is_a": "singlet"}}, "breaking": {"a_threshold_is": "The least energy that an electron has to bring, for two parts at rest in their lowest forms. An ion can appear later than that, since no barrier or rate of breaking is calculated, and attachment happens only at the molecule's resonances, which aren't calculated either. A negative threshold means that the step gives out energy. To break a bond into neutrals or an ion pair, an electron usually has to excite the molecule first, which can take several eV more than the energy given. Only the breaks that are listed were calculated, and another, such as one within a ligand or the loss of H2 or HX, may need less.", "breaks": [{"parts": [{"species": "MoF4(SMe)", "name": "tetrafluoro(methanethiolato)molybdenum", "spins": {"MoF4(SMe)": "doublet", "MoF4(SMe)⁺": "singlet", "MoF4(SMe)⁻": "triplet"}, "in_ωB97M-V_eV": {"adiabatic ionisation energy": 9.4, "adiabatic electron affinity": 2.85}}, {"species": "F", "name": "fluorine atom", "spins": {"F": "doublet", "F⁺": "triplet", "F⁻": "singlet"}, "in_ωB97M-V_eV": {"adiabatic ionisation energy": 17.43, "adiabatic electron affinity": 3.34}}], "thresholds": [{"bond dissociation energy at 0 K": "MoF5(SMe) → MoF4(SMe) + F", "eV": {"ωB97M-V": 2.89, "PBE0-D3(BJ)": 2.99, "r²SCAN-D4": 3.51, "B2GP-PLYP-D3(BJ)": 3.22}, "agreement": "They agree on its sign, and span 0.62 eV (21% of ωB97M-V's).", "of_which_eV": {"zero-point": -0.08, "spin–orbit": 0.0}}, {"dissociative ionisation": "e⁻ + MoF5(SMe) → MoF4(SMe)⁺ + F + 2 e⁻", "eV": {"ωB97M-V": 12.29, "PBE0-D3(BJ)": 12.22, "r²SCAN-D4": 12.43, "B2GP-PLYP-D3(BJ)": 12.3}, "agreement": "They agree on its sign, and span 0.21 eV (2% of ωB97M-V's).", "of_which_eV": {"zero-point": -0.06, "spin–orbit": 0.0}, "dissociation_energy_of_MoF5(SMe)⁺_into_these_in_ωB97M-V_eV": 2.78}, {"dissociative ionisation": "e⁻ + MoF5(SMe) → MoF4(SMe) + F⁺ + 2 e⁻", "eV": {"ωB97M-V": 20.32, "PBE0-D3(BJ)": 20.42, "r²SCAN-D4": 21.03, "B2GP-PLYP-D3(BJ)": 20.59}, "agreement": "They agree on its sign, and span 0.71 eV (3% of ωB97M-V's).", "of_which_eV": {"zero-point": -0.08, "spin–orbit": 0.0}, "dissociation_energy_of_MoF5(SMe)⁺_into_these_in_ωB97M-V_eV": 10.81}, {"dissociative attachment": "e⁻ + MoF5(SMe) → MoF4(SMe)⁻ + F", "eV": {"ωB97M-V": 0.05, "PBE0-D3(BJ)": 0.33, "r²SCAN-D4": 1.11, "B2GP-PLYP-D3(BJ)": 0.58}, "agreement": "They leave its sign open, as one is within 0.05 eV of zero, and span 1.06 eV.", "of_which_eV": {"zero-point": -0.13, "spin–orbit": -0.01}, "dissociation_energy_of_MoF5(SMe)⁻_into_these_in_ωB97M-V_eV": 4.13}, {"dissociative attachment": "e⁻ + MoF5(SMe) → MoF4(SMe) + F⁻", "eV": {"ωB97M-V": -0.44, "PBE0-D3(BJ)": -0.23, "r²SCAN-D4": 0.22, "B2GP-PLYP-D3(BJ)": -0.13}, "agreement": "They disagree on its sign, and span 0.66 eV (150% of ωB97M-V's).", "of_which_eV": {"zero-point": -0.08, "spin–orbit": 0.0}, "dissociation_energy_of_MoF5(SMe)⁻_into_these_in_ωB97M-V_eV": 3.64}, {"ion pair": "e⁻ + MoF5(SMe) → MoF4(SMe)⁺ + F⁻ + e⁻", "eV": {"ωB97M-V": 8.96, "PBE0-D3(BJ)": 9.0, "r²SCAN-D4": 9.15, "B2GP-PLYP-D3(BJ)": 8.95}, "agreement": "They agree on its sign, and span 0.20 eV (2% of ωB97M-V's).", "of_which_eV": {"zero-point": -0.06, "spin–orbit": 0.0}}]}, {"parts": [{"species": "MoF5", "name": "molybdenum pentafluoride", "spins": {"MoF5": "doublet", "MoF5⁺": "singlet", "MoF5⁻": "triplet"}, "in_ωB97M-V_eV": {"adiabatic ionisation energy": 10.23, "adiabatic electron affinity": 3.35}}, {"species": "SMe", "name": "methanethiyl radical", "spins": {"SMe": "doublet", "SMe⁺": "singlet", "SMe⁻": "singlet"}, "in_ωB97M-V_eV": {"adiabatic ionisation energy, to SMe⁺ (rearranged)": 7.86, "adiabatic electron affinity": 1.8}, "notes": ["SMe⁺ has 1 stretched or broken C–H bond (2.25 Å) and 1 new S–H contact at a bonding distance (1.35 Å).", "In the search's def2-SVP, the lowest form with the neutral's bonds is a triplet 1.2 eV higher, which may not be a minimum."]}], "thresholds": [{"bond dissociation energy at 0 K": "MoF5(SMe) → MoF5 + SMe", "eV": {"ωB97M-V": 1.08, "PBE0-D3(BJ)": 1.32, "r²SCAN-D4": 1.73, "B2GP-PLYP-D3(BJ)": 1.62}, "agreement": "They agree on its sign, and span 0.65 eV (60% of ωB97M-V's).", "of_which_eV": {"zero-point": -0.14, "spin–orbit": -0.02}}, {"dissociative ionisation": "e⁻ + MoF5(SMe) → MoF5⁺ + SMe + 2 e⁻", "eV": {"ωB97M-V": 11.31, "PBE0-D3(BJ)": 11.39, "r²SCAN-D4": 11.41, "B2GP-PLYP-D3(BJ)": 11.59}, "agreement": "They agree on its sign, and span 0.28 eV (2% of ωB97M-V's).", "of_which_eV": {"zero-point": -0.08, "spin–orbit": -0.01}, "dissociation_energy_of_MoF5(SMe)⁺_into_these_in_ωB97M-V_eV": 1.79}, {"dissociative ionisation": "e⁻ + MoF5(SMe) → MoF5 + SMe⁺ (rearranged) + 2 e⁻", "eV": {"ωB97M-V": 8.94, "PBE0-D3(BJ)": 9.33, "r²SCAN-D4": 9.72, "B2GP-PLYP-D3(BJ)": 9.53}, "agreement": "They agree on its sign, and span 0.78 eV (9% of ωB97M-V's).", "of_which_eV": {"zero-point": -0.15, "spin–orbit": -0.01}, "dissociation_energy_of_MoF5(SMe)⁺_into_these_in_ωB97M-V_eV": -0.58}, {"dissociative attachment": "e⁻ + MoF5(SMe) → MoF5⁻ + SMe", "eV": {"ωB97M-V": -2.27, "PBE0-D3(BJ)": -1.85, "r²SCAN-D4": -1.15, "B2GP-PLYP-D3(BJ)": -1.63}, "agreement": "They agree on its sign, and span 1.12 eV (49% of ωB97M-V's).", "of_which_eV": {"zero-point": -0.17, "spin–orbit": -0.01}, "dissociation_energy_of_MoF5(SMe)⁻_into_these_in_ωB97M-V_eV": 1.81}, {"dissociative attachment": "e⁻ + MoF5(SMe) → MoF5 + SMe⁻", "eV": {"ωB97M-V": -0.72, "PBE0-D3(BJ)": -0.37, "r²SCAN-D4": 0.04, "B2GP-PLYP-D3(BJ)": -0.11}, "agreement": "They leave its sign open, as one is within 0.05 eV of zero, and span 0.76 eV (106% of ωB97M-V's).", "of_which_eV": {"zero-point": -0.12, "spin–orbit": -0.01}, "dissociation_energy_of_MoF5(SMe)⁻_into_these_in_ωB97M-V_eV": 3.37}, {"ion pair": "e⁻ + MoF5(SMe) → MoF5⁻ + SMe⁺ (rearranged) + e⁻", "eV": {"ωB97M-V": 5.59, "PBE0-D3(BJ)": 6.16, "r²SCAN-D4": 6.84, "B2GP-PLYP-D3(BJ)": 6.28}, "agreement": "They agree on its sign, and span 1.25 eV (22% of ωB97M-V's).", "of_which_eV": {"zero-point": -0.18, "spin–orbit": 0.0}}]}], "notes": ["In ωB97M-V the lowest dissociative ionisation here is e⁻ + MoF5(SMe) → MoF5 + SMe⁺ (rearranged) + 2 e⁻, at 8.94 eV. It's the lowest in the other methods too.", "Of the thresholds given, the lowest whose ion keeps its own bonds is e⁻ + MoF5(SMe) → MoF5⁺ + SMe + 2 e⁻, at 11.31 eV.", "In ωB97M-V the form found of MoF5(SMe)⁺ lies 0.58 eV above MoF5 and SMe⁺ (rearranged), so it's at best metastable, and a loose complex of those would be lower.", "In ωB97M-V the lowest dissociative attachment here is e⁻ + MoF5(SMe) → MoF5⁻ + SMe, at -2.27 eV. It's the lowest in the other methods too."]}, "structures": [{"species": "MoF5(SMe)", "spin": "singlet", "in_ωB97X-D3(BJ)": {"parts": [{"part": "Mo", "count": 1, "Hirshfeld_charge_e": 1.0}, {"part": "F", "count": 1, "distances_Å": {"Mo–F": 1.843}, "Hirshfeld_charge_e": -0.2}, {"part": "F", "count": 2, "distances_Å": {"Mo–F": 1.835}, "Hirshfeld_charge_e": -0.22}, {"part": "F", "count": 1, "distances_Å": {"Mo–F": 1.825}, "Hirshfeld_charge_e": -0.19}, {"part": "F", "count": 1, "distances_Å": {"Mo–F": 1.85}, "Hirshfeld_charge_e": -0.23}, {"part": "SMe", "count": 1, "distances_Å": {"Mo–S": 2.292}, "Hirshfeld_charge_e": 0.06}], "angles_degrees": {"F–Mo–F": [84, 86, 96, 113, 162, 164], "F–Mo–S": [81, 82, 97, 98, 165]}, "zero_point_energy_eV": 1.419, "atoms_Å": "Mo 0.000 0.000 0.000; F 0.424 1.419 -1.097; F 0.469 0.819 1.574; F -0.898 -1.202 1.039; F 1.810 -0.366 -0.119; F -0.145 -1.247 -1.339; C -2.053 2.390 -1.220; S -2.092 0.916 -0.195; H -1.381 3.127 -0.785; H -1.716 2.135 -2.223; H -3.069 2.780 -1.252"}}, {"species": "MoF5(SMe)⁺", "spin": "doublet", "⟨S²⟩_in_ωB97M-V": 0.75, "starts_relaxed": {"by the learned potential": 21, "by DFT": 3}, "in_ωB97X-D3(BJ)": {"parts": [{"part": "Mo", "count": 1, "Hirshfeld_charge_e": 1.17, "Hirshfeld_spin": 0.01}, {"part": "F", "count": 3, "distances_Å": {"Mo–F": 1.802}, "Hirshfeld_charge_e": -0.13, "Hirshfeld_spin": 0.01}, {"part": "F", "count": 1, "distances_Å": {"Mo–F": 1.792}, "Hirshfeld_charge_e": -0.12, "Hirshfeld_spin": 0.01}, {"part": "F", "count": 1, "distances_Å": {"Mo–F": 1.781}, "Hirshfeld_charge_e": -0.1, "Hirshfeld_spin": -0.01}, {"part": "SMe", "count": 1, "distances_Å": {"Mo–S": 2.584}, "Hirshfeld_charge_e": 0.45, "Hirshfeld_spin": 0.97}], "angles_degrees": {"F–Mo–F": [89, 97, 100, 162, 163], "F–Mo–S": [81, 82, 179]}, "zero_point_energy_eV": 1.397, "atoms_Å": "Mo 0.000 0.000 0.000; F -1.439 -0.965 0.493; F 0.728 -1.508 -0.663; F -0.985 1.487 0.178; F 1.184 0.946 -0.958; F 0.828 -0.016 1.577; C -1.750 -1.707 -2.476; S -1.212 -0.029 -2.281; H -0.872 -2.362 -2.456; H -2.398 -1.972 -1.634; H -2.281 -1.799 -3.421"}}, {"species": "MoF5(SMe)⁻", "spin": "doublet", "⟨S²⟩_in_ωB97M-V": 0.76, "starts_relaxed": {"by the learned potential": 21, "by DFT": 3}, "in_ωB97X-D3(BJ)": {"parts": [{"part": "Mo", "count": 1, "Hirshfeld_charge_e": 0.81, "Hirshfeld_spin": 0.81}, {"part": "F", "count": 3, "distances_Å": {"Mo–F": 1.877}, "Hirshfeld_charge_e": -0.3, "Hirshfeld_spin": 0.03}, {"part": "F", "count": 1, "distances_Å": {"Mo–F": 1.887}, "Hirshfeld_charge_e": -0.29, "Hirshfeld_spin": 0.03}, {"part": "F", "count": 1, "distances_Å": {"Mo–F": 1.925}, "Hirshfeld_charge_e": -0.35, "Hirshfeld_spin": 0.05}, {"part": "SMe", "count": 1, "distances_Å": {"Mo–S": 2.349}, "Hirshfeld_charge_e": -0.28, "Hirshfeld_spin": 0.01}], "angles_degrees": {"F–Mo–F": [89, 91, 92, 178], "F–Mo–S": [90, 92, 179]}, "zero_point_energy_eV": 1.363, "atoms_Å": "Mo 0.000 0.000 0.000; F -1.215 -0.023 1.431; F 0.060 -1.884 0.084; F 0.008 1.878 -0.048; F 1.277 0.001 -1.388; F 1.442 0.065 1.273; C -1.130 -1.392 -2.692; S -1.740 -0.107 -1.575; H -0.179 -1.082 -3.125; H -0.977 -2.319 -2.138; H -1.863 -1.552 -3.485"}}], "notes_on_the_results": {"doubts": ["ωB97M-V lies 0.57 eV outside the other functionals' range for e⁻ + MoF5(SMe) → MoF5⁻ + SMe⁺ (rearranged) + e⁻ (and over 0.3 eV for 3 more thresholds), so the main value is unsure. In smaller compounds of transition metals where it did so, CCSD(T) usually lay towards the others.", "The methods disagree on the form of MoF5(SMe)⁺: another is lower in ωB97M-V, by up to 0.13 eV.", "In ωB97M-V, MoF5(SMe) at the anion's structure is a mixture of spins (⟨S²⟩ is 0.23, against 0.00 for a pure singlet), and no energy is corrected for that."]}, "run_times": ["ωB97X-D3(BJ) relaxations of a neutral species, with its vibrations, and its single points in four functionals and with spin–orbit coupling, and its ions at that structure, its Hartree–Fock orbitals and its dipole in small fields, in PySCF, 2 runs (10 to 11 atoms): 1,354 to 1,550 s each on 8 vCPUs (AMD EPYC, Intel Xeon).", "search over the ions' shapes, conformers and spins, with the learned potential OrbMol-v2, 4 runs (5 to 11 atoms): 24 to 58 s each on 4 vCPUs (AMD EPYC, Intel Xeon).", "ωB97X-D3(BJ) relaxations of a cation, with its vibrations, and its single points in four functionals and with spin–orbit coupling, in PySCF, 3 runs (10 to 11 atoms): 659 to 2,418 s each on 8 vCPUs (AMD EPYC).", "ωB97X-D3(BJ) relaxations of an anion, with its vibrations, and its single points in four functionals and with spin–orbit coupling, in PySCF, 2 runs (10 to 11 atoms): 1,759 to 2,307 s each on 8 vCPUs (AMD EPYC).", "search over shapes, conformers and spins, with the learned potential OrbMol-v2 (10 atoms): 39 s on 4 vCPUs (AMD EPYC).", "ωB97X-D3(BJ) relaxations of a neutral species, with its vibrations, and its single points in four functionals and with spin–orbit coupling, and its ions at that structure, its Hartree–Fock orbitals and its dipole in small fields, in PySCF, 3 runs (1 to 6 atoms): 14 to 925 s each on 4 vCPUs (AMD EPYC).", "ωB97X-D3(BJ) relaxations of a cation, with its vibrations, and its single points in four functionals and with spin–orbit coupling, in PySCF, 3 runs (1 to 6 atoms): 10 to 471 s each on 4 vCPUs (AMD EPYC).", "ωB97X-D3(BJ) relaxations of an anion, with its vibrations, and its single points in four functionals and with spin–orbit coupling, in PySCF, 3 runs (1 to 6 atoms): 13 to 2,392 s each on 4 vCPUs (AMD EPYC).", "a repeat of two charges' ωB97M-V single points, for the orbital between them, in PySCF (11 atoms): 409 s on 8 vCPUs (AMD EPYC)."]}